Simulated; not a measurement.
{"formula": "LaFe4Cm3O12", "space_group": "Pm", "property": "relaxed structure and formation energy", "method": {"name": "r²SCAN+U (U = 2.5 eV on Fe)", "program": "dft", "known_error": "On oxides and halides with a U in our tests, it missed measured formation enthalpies by 0.03 eV per atom and volumes by 1% on average."}, "notes": ["DFT took every step of the relaxation. No distortion of lower symmetry was looked for, except any that an order of spins or orbitals brings, so the crystal may be unstable against one.", "The values with spin–orbit coupling rest on a further run, with no atom moved and the spins started along c. All the others leave it out. With Pa to Cm we haven't tested the coupling's effect on the formation energy against measurement, and it can differ much between functionals and between programs.", "The hull is built from a list of measured and predicted phases of these elements, in the same method. Most of those were relaxed by a learned potential and then loosely by DFT, which in a few left the potential's cell as it was.", "The energies of the metals with a U, and of O₂, F₂ and Cl₂, each have a shift that is fitted to measured formation enthalpies.", "The density takes Cm's mass number as 247.", "A label such as Fe1 counts that element's sites, in the structure's order.", "Our list of phases has no other structure of this formula, so none was compared.", "Nearly all the compounds of Cm from which the hull is built are copies of like elements' compounds, so a missing competing phase is likelier than usual.", "Curium has no stable isotope, so this crystal is radioactive.", "In our tests on oxides, the gap in r²SCAN with a U missed measured ones by 0.5 eV on average, and was about as often too wide as too narrow.", "With spin–orbit coupling a gap in r²SCAN+U is usually too narrow, so it needn't be nearer the real one than the gap without.", "r²SCAN+U can choose the wrong magnetic order, or give one to a crystal that really has none."], "structure": {"cell": {"a": 5.457, "b": 7.793, "c": 5.619, "beta": 90.14}, "sites": [["La", "1a", 0.0027, 0, 0.0074], ["Fe", "2c", 0.0107, 0.2515, 0.5532], ["Fe", "2c", 0.5135, 0.2521, 0.0508], ["Cm", "1a", 0.5258, 0, 0.4982], ["Cm", "1b", 0.0267, 0.5, 0.1078], ["Cm", "1b", 0.4987, 0.5, 0.6043], ["O", "1a", 0.1057, 0, 0.5708], ["O", "1a", 0.4338, 0, 0.0783], ["O", "1b", 0.6075, 0.5, 0.0213], ["O", "1b", 0.9181, 0.5, 0.5254], ["O", "2c", 0.2162, 0.3004, 0.8465], ["O", "2c", 0.3043, 0.3003, 0.3438], ["O", "2c", 0.7131, 0.2027, 0.7532], ["O", "2c", 0.8035, 0.2063, 0.2606]], "relaxed_in": "r²SCAN+U (U = 2.5 eV on Fe)", "before_relaxation": {"source": "a guess, made by putting other elements into another crystal's structure, with its cell estimated from like compounds, by learned potentials and a fit to DFT's volumes", "space_group": "Pm", "cell": {"a": 5.414, "b": 7.756, "c": 5.679, "beta": 90.08}, "sites": [["La", "1a", 0, 0, 0], ["Fe", "2c", 0.0111, 0.252, 0.5527], ["Fe", "2c", 0.5124, 0.2527, 0.0508], ["Cm", "1a", 0.5267, 0, 0.4915], ["Cm", "1b", 0.0267, 0.5, 0.115], ["Cm", "1b", 0.4981, 0.5, 0.6115], ["O", "1a", 0.112, 0, 0.5746], ["O", "1a", 0.4277, 0, 0.0832], ["O", "1b", 0.6149, 0.5, 0.0156], ["O", "1b", 0.9108, 0.5, 0.5193], ["O", "2c", 0.2103, 0.3046, 0.8522], ["O", "2c", 0.3105, 0.3039, 0.35], ["O", "2c", 0.7058, 0.2009, 0.7457], ["O", "2c", 0.8097, 0.2041, 0.254]]}}, "values": {"formation_energy_eV_per_atom": -2.747, "energy_above_hull_meV_per_atom": 3, "band_gap_eV": 2.59, "gap_is_direct": false, "least_direct_gap_eV": 2.6, "density_g_per_cm3": 9.0, "volume_Å3_per_atom": 11.95, "magnetic_order": "ferrimagnetic", "kind_of_order_is_decided_in_this_method": true, "net_moment_μB_per_formula_unit": 7.0, "formation_energy_with_spin_orbit_eV_per_atom": -2.736, "band_gap_with_spin_orbit_eV": 2.15, "dimensions_of_bonding": 3, "is_polar": true, "nearest_neighbours_Å": {"Fe–O": 2.0, "Cm–O": 2.33, "La–O": 2.39}, "neighbours": {"La": "8 O at 2.39 to 2.77 Å [2 more O at 3.13 to 3.21 Å]", "Fe1 and Fe2": "6 O at 2.00 to 2.04 Å [FeO₆ octahedron]", "Cm1, Cm2 and Cm3": "8 O at 2.33 to 2.77 Å [1 more O at 3.19 to 3.21 Å]", "O1 and O2": "2 Fe at 2.02 to 2.03 Å (150 to 154° apart), 1 Cm at 2.33 to 2.41 Å and 1 La at 2.39 to 2.52 Å", "O3 and O4": "2 Fe at 2.01 Å (149° apart) and 2 Cm at 2.33 to 2.42 Å", "O5": "2 Fe at 2.02 and 2.03 Å (150° apart), 2 Cm at 2.38 and 2.58 Å and 1 La at 2.77 Å", "O6": "2 Fe at 2.03 and 2.04 Å (151° apart) and 3 Cm (1 at 2.38, 1 at 2.54 and 1 at 2.77 Å)", "O7": "2 Fe at 2.01 and 2.04 Å (149° apart), 2 Cm at 2.36 and 2.73 Å and 1 La at 2.65 Å", "O8": "2 Fe at 2.00 and 2.02 Å (152° apart), 1 La at 2.41 Å and 2 Cm at 2.58 and 2.73 Å"}, "shortest_distances_of_other_pairs_Å": {"Fe–Cm": 3.17, "La–Fe": 3.22, "Cm–Cm": 3.79, "La–Cm": 3.8, "Fe–Fe": 3.86}, "lowest_mixture_of_other_formulas": [{"formula": "FeCmO3", "space_group": "Pnma", "share_of_atoms": 0.75, "formation_energy_eV_per_atom": -2.718, "structure_is_by_analogy": true}, {"formula": "LaFeO3", "space_group": "Pnma", "share_of_atoms": 0.25, "formation_energy_eV_per_atom": -2.848, "structure_is_from": "the Materials Project"}], "energy_above_that_mixture_meV_per_atom": 3}, "notes_on_the_results": {"notes": ["Through its 8 O, La shares faces with 2 Fe, edges with 4 Fe and 4 Cm, and corners with 2 Fe and 6 Cm. Through its 6 O, Fe1 shares faces with 1 La and 1 Cm, edges with 4 Cm, and corners with 1 La, 6 Fe (Fe–O–Fe 149 to 152°) and 1 Cm. Through its 6 O, Fe2 shares faces with 2 Cm, edges with 2 La and 2 Cm, and corners with 6 Fe (Fe–O–Fe 149 to 154°) and 2 Cm. Through its 8 O, Cm1 shares faces with 2 Fe, edges with 2 La, 4 Fe and 2 Cm, and corners with 2 La, 2 Fe and 4 Cm. Through its 8 O, Cm2 shares faces with 2 Fe, edges with 2 La, 4 Fe and 2 Cm, and corners with 2 Fe and 6 Cm. Through its 8 O, Cm3 shares faces with 2 Fe, edges with 4 Fe and 4 Cm, and corners with 4 La, 2 Fe and 2 Cm.", "The formation energy is relative to double hcp La, Fe's fitted energy, antiferromagnetic distorted double hcp Cm and O₂'s fitted energy.", "The relaxed crystal is itself among the listed phases, one built by analogy with a form of LaSm₃Fe₄O₁₂.", "Occupations of the d shells' natural orbitals, out of 1 for each spin, with U = 2.5 eV on Fe: Fe1, majority 1.00 × 3, 0.99 × 2 and minority 0.28, 0.27, 0.10, 0.09 × 2; Fe2, majority 1.00 × 3, 0.99 × 2 and minority 0.28, 0.27, 0.10 × 2, 0.09.", "The band gap runs from the top of the valence bands at a point near k = (0.14, 0.39, 0.47) in the majority spin to the bottom of the conduction bands at the zone-boundary point k = (0.5, 0.5, 0) in the other. The least direct gap within one spin lies at the zone-boundary point k = (0.5, 0.5, 0). Here k is in the reciprocal axes of the conventional cell."]}, "run_times": {"relaxation_and_ground_state": ["r²SCAN+U single point, 44 runs (20 atoms, spin-polarised): from 44 s (24 k-points, light settings) to 6.3 min (36 k-points) on 4 vCPUs, summing to 89 min.", "r²SCAN+U single point, 24 runs (spin-polarised): from 11 s (40 atoms, 12 k-points, light settings) to 3.5 min (20 atoms, 168 k-points) on 16 vCPUs, summing to 16 min.", "r²SCAN+U relaxation, 4 runs (20 atoms, spin-polarised): from 89 s (36 k-points, 8 steps) to 51 min (168 k-points, 18 steps) on 16 vCPUs, summing to 58 min.", "r²SCAN+U search for the lowest filling of the orbitals (20 atoms, 12 k-points, spin-polarised, light settings): 4.2 min on 4 vCPUs (Intel Xeon).", "r²SCAN+U single point with band energies, 4 runs (20 atoms, spin-polarised): from 20 s (24 k-points, bands at 15 k-points) to 5.0 min (168 k-points, bands at 90 k-points) on 16 vCPUs, summing to 12 min.", "r²SCAN+U+SOC single point with band energies, 2 runs (20 atoms, 24 k-points): 99 s (bands at 15 k-points) and 64 min (with a search for the band edges over many further k-points) on 16 vCPUs.", "Together these used 47 vCPU-hours."]}}